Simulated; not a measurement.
{"formula": "Mn3Co4Al", "space_group": "I4/mmm", "property": "surface energy and work function", "of": {"face": "(0 0 1)", "terminations": ["MnAl, with 2 Co at 1.46 Å beneath it as cut", "2 Co, with 2 Mn at 1.39 Å beneath it as cut"]}, "method": {"name": "r²SCAN on a slab", "program": "dft", "known_error": "In our r²SCAN tests on four faces of Fe and Ni, work functions were 0.25 to 1.0 eV too low, and Fe's mean surface energy matched measurement; other magnets' are untested."}, "notes": ["The slab was started in the crystal's magnetic order, and no other was tried at the face.", "The surface stress is rough: in our test on one face of a metal, it went from 0.8 to 1.9 N/m with the mesh and the thickness.", "The moments are sizes, for each element's outermost atoms, however deep those lie. Each is within a sphere whose radius is about 0.4 of its atom's shortest bond, so a change in that bond at the face changes the value by that alone.", "The slab's two sides differ, so its energy and stress are their means, and any pair of numbers is in the order of the terminations.", "The slab is bare and stoichiometric. A learned potential (PET-OMat) chose its cut and starting positions, from which r²SCAN relaxed it, with its middle held. A reconstruction may have been missed, and no other thickness was tried.", "The remaining notes are on the crystal's structure and ground state.", "r²SCAN puts the magnetic metals Cr, Fe and Co too low in energy beside many of their compounds, so one that has been made can seem unstable, most of all where that element is among its competing phases.", "r²SCAN can give a metal moments that are too large, or that the real one lacks, and can choose the wrong order.", "r²SCAN's large moments on Mn made several metals' volumes over 5% too large in our tests."], "structure": {"cell": {"a": 4, "c": 11.385}, "sites": [["Mn", "2a", 0, 0, 0], ["Mn", "4e", 0, 0, 0.2507], ["Co", "8g", 0, 0.5, 0.1279], ["Al", "2b", 0, 0, 0.5]], "relaxed_in": "r²SCAN", "starting_structure": "a calculated one from the Alexandria database", "slab": {"atoms": 16, "thickness_A": 11.4, "surface_cell": {"a": 4.0, "b": 4.0, "gamma": 90.0}}}, "values": {"mean_surface_energy_J_per_m2": 2.22, "work_function_eV": [3.93, 4.21], "mean_tensile_surface_stress_averaged_over_directions_N_per_m": 2.3, "outer_atoms_move_out_from_slab_middle_A": [{"Mn": 0.02, "Al": -0.07}, {"Co": 0.21}], "moment_within_spheres_of_topmost_atoms_μB": [{"Mn": 3.66, "Co": 1.25}, {"Mn": 3.24, "Co": 2.05}], "their_moment_within_spheres_in_the_crystal_μB": [{"Mn": 3.01, "Co": 1.02}, {"Mn": 2.85, "Co": 1.02}]}, "ground_state": {"method": "r²SCAN", "program": "dft", "energy_above_hull_meV_per_atom": 45, "magnetic_order": "ferromagnetic"}, "notes_on_the_results": {"notes": ["The cut breaks 25.0 Co–Al (2.47 Å), 25.0 Mn–Co (2.47 Å), 6.2 Co–Co (2.91 Å), 6.2 Mn–Al (2.84 Å) and 6.2 Mn–Mn (2.85 Å) bonds per nm², for the two new faces together."]}, "run_times": {"this_property": ["The learned potential PET-OMat, first guess at the structure, which DFT may not use (8 atoms): 9 s on 4 vCPUs (AMD EPYC).", "The learned potential PET-OMat, screening and relaxations of candidate slabs, 3 runs (at most 96 atoms): from 35 s (1 face) to 2.3 min (14 faces) on 16 vCPUs, summing to 3.6 min.", "r²SCAN relaxation in a fixed cell (48 atoms, 49 k-points, spin-polarised, cell with vacuum, 6 steps): 8 s on one H100 GPU.", "r²SCAN single point (48 atoms, 100 k-points, spin-polarised, cell with vacuum): 2.9 min on 16 vCPUs (Intel Xeon).", "r²SCAN single point (8 atoms, 3,300 k-points, spin-polarised): 9 s on one H100 GPU.", "r²SCAN single point, 2 runs (8 atoms, spin-polarised): 2.2 min (3,528 k-points) and 4.5 min (2,352 k-points) on 4 vCPUs.", "r²SCAN relaxation in a fixed cell, 4 runs (spin-polarised, cell with vacuum): from 39 s (16 atoms, 81 k-points, 8 steps) to 9.5 min (48 atoms, 30 k-points, 10 steps) on 16 vCPUs (AMD EPYC), summing to 15 min.", "r²SCAN single point, 6 runs (spin-polarised): from 28 s (16 atoms, 196 k-points, cell with vacuum) to 6.3 min (48 atoms, 63 k-points, cell with vacuum) on 16 vCPUs (AMD EPYC), summing to 15 min.", "Together these used 10 vCPU-hours and 17 s of an H100.", "These runs were for 5 cuts of its faces together."]}}